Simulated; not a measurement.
{"material": "amorphous SiO₂/largely crystalline HfO₂ with an oxide layer of 75% In and 25% Ho", "family": "dipole layers between amorphous silica and largely crystalline hafnia", "design": {"dopant": "Ho", "codopant": "In", "share": 75}, "added_cations_1e14_per_cm2": {"Ho": 1.81, "In": 5.44}, "method": "Learned potentials made this structure. NEP89 quenched the two films, and PET-MAD relaxed them, and then, with every mass set to 25 u, melted the middle of the stack at 5000 K, held it at 3200 K for 4.5 ps, cooled it to 1400 K in 9 ps and then to 100 K, and relaxed it. r²SCAN in our DFT code at 500 eV (PAW, Γ point, dipole correction) then relaxed it for up to 12 steps, towards 0.12 eV/Å. Atoms tagged 0 stayed where the potentials put them, and those tagged 2 moved as one body. The undoped stacks' and crystalline oxides' values were calculated beforehand in our DFT code, with the same PAW files. A threshold shift is the vacuum step of a blank, which is the same stack with a layer of HfO₂, less this stack's. The learned potential is poor for open 4f shells, so it melted Y in place of Ho, and only the DFT relaxation tells the two apart. There Ho is trivalent, with its 4f electrons held in the core, so their levels are left out of the gap.", "check_against_measurements": "This method missed its check: for six elements, differences between mean shifts were 0.32 V off, where 0.25 was allowed and predicting no change gives 0.44. That supports a large change's direction, and not its size. The other quantities are unchecked. No measured shift was compared for Ho. No measured shift was compared for In.", "limits": "There is no silicon channel, gate metal or fixed charge, and the layer was put at the interface by hand. The potentials have no explicit long-range electrostatics. PET-MAD's energies favour large dipoles more than r²SCAN's do, so it probably exaggerates differences between layers. The slab's free faces can set its gap. The melt's height is fixed by an assumed volume for each oxide, which the added thickness mostly repeats.", "note": "This is one small glass. Its step scatters from glass to glass by 0.6 to 1.2 V, depending on the layer, so only the mean of many is a prediction. A state's shares are as our DFT code divides it among the atoms, and another division would give other shares.", "caution": "Some of these results are doubtful; see the notes after them.", "zero_of_the_shifts": "The blank only adds HfO₂ to HfO₂, which should shift nothing, yet its vacuum step lies 0.26 ± 0.05 V from that of the stack with no layer, for an unknown cause. So the zero of these shifts is unsure by about that much, and those from the blank were mostly more negative than the measured ones. This layer's mean shift is negative from the blank and positive from the stack with no layer, so the calculation doesn't show which way it moves a threshold.", "threshold_shift_of_all_cells_V": {"mean": -0.193, "standard_error": 0.067, "cells": 126, "mean_from_the_stack_with_no_layer": 0.059}, "r2SCAN": {"vacuum_step_hafnia_less_silica_eV": -1.704, "slab_gap_eV": 3.568, "highest_filled_state_shares": {"O": 0.94, "Si": 0.01, "Hf": 0.02, "Ho": 0.01, "In": 0.02}, "lowest_empty_state_shares": {"O": 0.58, "Si": 0.02, "Hf": 0.07, "Ho": 0.01, "In": 0.32}, "threshold_shift_V": -0.295, "largest_force_left_eV_per_angstrom": 0.792, "dopants": {"Ho": {"effective_coordination_number": 5.39, "oxygen_bond_angstrom": 2.273, "share_of_its_oxygens_on_Si": 0.08, "share_of_its_oxygens_on_Hf": 0.92}, "In": {"effective_coordination_number": 4.85, "oxygen_bond_angstrom": 2.135, "share_of_its_oxygens_on_Si": 0.27, "share_of_its_oxygens_on_Hf": 0.68}}, "Si_O_Si_bridges": 44, "oxygens_on_one_Si": 8, "O_O_bonds": 0}, "HSE06_on_that_structure": {"vacuum_step_hafnia_less_silica_eV": -1.821, "slab_gap_eV": 4.63}, "structure_from_the_learned_potentials": {"cell_angstrom": [10.5, 10.5, 29.0], "elements": "O O O O Si O O Si O O O Si O O Si O O Si O O O O O O O O O O Si O Si O Si O O Si O Si O O O O Si O Si O O Si O O Si Si Si O O Si O O O O O Si Si O Si Si O Si Si Si O O O O O O O O O O O Hf Hf O Hf Hf O O O O O O O O O O O O O Hf O Hf O Hf O O O Hf O O O O Hf O O O O O Hf O Hf O Hf Hf Hf Hf Hf Hf Hf Hf O O O Hf Hf O O Hf O O O Hf O Hf O O Ho In O O O Ho In O O O O In O In In O O In", "tags": "10111101010011110011001101001001100010001001010101010111000000010100100111211111222121211122212122222212121112221111221211211111212212222222111211111111111111111111", "positions_angstrom": [[1.028, 1.938, 9.85], [8.316, 8.392, 5.388], [5.705, 0.452, 12.372], [0.644, 10.166, 12.355], [0.285, 2.988, 10.845], [8.361, 4.491, 12.844], [6.318, 6.711, 5.209], [4.299, 1.231, 12.028], [1.421, 1.264, 5.463], [6.665, 0.488, 9.948], [6.534, 1.057, 5.888], [5.37, 5.598, 5.901], [4.656, 9.307, 10.094], [4.242, 5.162, 9.67], [8.914, 7.542, 10.759], [1.349, 3.86, 11.65], [9.181, 1.003, 5.529], [1.27, 0.757, 8.76], [9.862, 2.314, 12.076], [7.31, 2.401, 11.528], [0.269, 9.429, 5.664], [5.67, 9.144, 5.696], [8.045, 7.067, 12.061], [3.222, 7.436, 9.028], [2.613, 5.385, 7.504], [6.199, 5.145, 11.546], [7.86, 4.992, 8.065], [8.038, 2.604, 7.246], [4.661, 5.53, 11.209], [3.978, 0.631, 5.664], [2.709, 4.539, 6.12], [9.103, 6.231, 9.883], [3.692, 8.117, 10.43], [3.137, 3.019, 6.417], [5.168, 0.045, 7.961], [8.206, 8.943, 8.288], [1.195, 9.897, 9.648], [0.126, 0.5, 6.047], [1.202, 4.577, 5.528], [2.591, 0.856, 7.833], [3.104, 0.45, 12.77], [9.595, 8.329, 7.71], [6.825, 8.054, 5.971], [4.659, 7.159, 11.294], [2.78, 1.459, 6.332], [4.182, 1.26, 10.357], [8.992, 4.563, 5.726], [7.302, 5.711, 12.599], [10.44, 6.802, 5.735], [8.276, 10.447, 12.031], [10.389, 5.257, 6.208], [1.007, 9.217, 11.121], [3.793, 6.082, 8.345], [10.382, 8.061, 11.133], [9.664, 3.751, 9.922], [7.038, 0.786, 11.491], [3.939, 5.173, 5.232], [8.042, 10.459, 7.723], [7.034, 8.044, 7.6], [0.086, 0.824, 7.659], [4.993, 6.322, 7.302], [9.786, 8.22, 6.094], [7.77, 4.099, 6.716], [8.167, 8.684, 9.873], [9.235, 4.966, 8.935], [5.13, 0.219, 9.541], [6.305, 4.276, 6.057], [5.329, 0.082, 6.338], [8.392, 2.889, 12.612], [7.97, 1.132, 6.611], [10.423, 5.112, 7.843], [3.674, 5.278, 12.51], [4.419, 3.637, 20.177], [9.854, 3.659, 20.131], [5.763, 7.112, 23.736], [10.232, 8.23, 17.64], [6.437, 0.413, 18.657], [4.517, 4.885, 15.456], [2.122, 6.174, 17.146], [4.494, 0.127, 20.212], [8.525, 1.861, 21.974], [1.805, 8.858, 23.363], [4.392, 0.109, 22.264], [9.427, 2.119, 18.046], [9.639, 3.611, 22.263], [5.704, 5.155, 19.714], [5.803, 5.356, 21.78], [5.058, 8.397, 14.398], [10.294, 1.308, 15.175], [7.417, 5.661, 18.857], [8.204, 7.107, 23.789], [2.953, 0.109, 23.787], [3.276, 5.359, 21.975], [4.561, 2.08, 17.744], [0.512, 7.111, 23.735], [2.147, 8.845, 18.014], [5.763, 3.608, 23.738], [0.555, 8.857, 21.778], [2.953, 3.608, 23.791], [1.804, 5.358, 23.363], [8.204, 0.108, 23.787], [7.057, 8.858, 23.364], [9.865, 7.167, 20.074], [1.805, 1.856, 23.363], [1.717, 3.766, 18.988], [0.553, 5.359, 21.777], [0.014, 0.058, 19.923], [0.69, 8.668, 19.542], [4.913, 7.15, 20.084], [3.276, 1.86, 21.974], [8.527, 8.858, 21.974], [8.524, 5.36, 21.973], [8.568, 7.192, 18.193], [1.603, 1.405, 17.783], [8.2, 1.996, 13.945], [8.845, 9.362, 14.586], [8.204, 3.61, 23.79], [5.803, 1.851, 21.781], [0.729, 5.367, 19.612], [0.553, 1.85, 21.779], [1.667, 1.14, 15.875], [7.645, 8.514, 19.247], [7.056, 1.857, 23.365], [5.857, 9.11, 19.638], [5.054, 0.196, 16.996], [8.501, 3.882, 18.504], [0.485, 1.961, 19.329], [9.624, 0.246, 13.462], [4.39, 3.61, 22.267], [5.395, 1.892, 19.599], [2.953, 7.108, 23.788], [5.804, 8.856, 21.78], [1.326, 9.683, 15.318], [9.642, 0.11, 22.262], [7.056, 5.358, 23.365], [3.276, 8.859, 21.974], [0.513, 3.611, 23.733], [4.391, 7.111, 22.264], [5.763, 0.11, 23.736], [0.512, 0.109, 23.735], [6.649, 0.085, 15.893], [1.362, 7.985, 16.396], [1.94, 6.986, 19.842], [9.641, 7.109, 22.262], [7.434, 7.124, 16.482], [3.59, 0.346, 15.674], [8.305, 1.582, 16.088], [2.634, 3.525, 13.198], [2.448, 8.483, 11.402], [4.733, 5.417, 17.998], [6.879, 3.313, 19.553], [3.16, 4.033, 17.094], [3.541, 7.199, 18.411], [4.887, 8.831, 17.865], [7.627, 3.679, 16.647], [2.528, 7.501, 14.697], [6.606, 6.127, 14.018], [4.278, 6.468, 14.142], [2.254, 3.006, 15.203], [7.021, 8.6, 14.937], [3.2, 9.42, 14.075], [4.348, 2.737, 12.528], [9.847, 5.408, 18.106], [6.444, 5.287, 16.07]]}, "structure_after_r2SCAN": {"cell_angstrom": [10.5, 10.5, 29.0], "elements": "O O O O Si O O Si O O O Si O O Si O O Si O O O O O O O O O O Si O Si O Si O O Si O Si O O O O Si O Si O O Si O O Si Si Si O O Si O O O O O Si Si O Si Si O Si Si Si O O O O O O O O O O O Hf Hf O Hf Hf O O O O O O O O O O O O O Hf O Hf O Hf O O O Hf O O O O Hf O O O O O Hf O Hf O Hf Hf Hf Hf Hf Hf Hf Hf O O O Hf Hf O O Hf O O O Hf O Hf O O Ho In O O O Ho In O O O O In O In In O O In", "tags": "10111101010011110011001101001001100010001001010101010111000000010100100111211111222121211122212122222212121112221111221211211111212212222222111211111111111111111111", "positions_angstrom": [[1.087, 1.959, 9.824], [8.316, 8.392, 5.388], [5.48, 0.948, 12.372], [0.56, 10.298, 12.155], [0.345, 3.049, 10.764], [8.385, 4.634, 12.638], [6.318, 6.711, 5.209], [4.282, 1.866, 11.692], [1.421, 1.264, 5.463], [6.624, 0.3, 10.145], [6.534, 1.057, 5.888], [5.37, 5.598, 5.901], [4.237, 9.709, 10.135], [4.222, 5.182, 9.631], [8.985, 7.571, 10.724], [1.34, 4.058, 11.483], [9.181, 1.003, 5.529], [1.27, 0.757, 8.76], [9.956, 2.386, 12.027], [7.438, 2.392, 11.45], [0.269, 9.429, 5.664], [5.67, 9.144, 5.696], [8.111, 7.213, 12.037], [3.243, 7.501, 8.957], [2.613, 5.385, 7.504], [6.27, 5.305, 11.317], [7.86, 4.992, 8.065], [8.038, 2.604, 7.246], [4.715, 5.682, 11.092], [3.978, 0.631, 5.664], [2.709, 4.539, 6.12], [9.095, 6.226, 9.886], [3.673, 8.252, 10.334], [3.137, 3.019, 6.417], [5.168, 0.045, 7.961], [8.206, 8.943, 8.288], [1.208, 9.867, 9.583], [0.126, 0.5, 6.047], [1.202, 4.577, 5.528], [2.591, 0.856, 7.833], [2.945, 1.258, 12.385], [9.595, 8.329, 7.71], [6.825, 8.054, 5.971], [4.836, 7.355, 11.011], [2.78, 1.459, 6.332], [4.423, 1.704, 10.061], [8.992, 4.563, 5.726], [7.308, 5.846, 12.432], [10.44, 6.802, 5.735], [7.923, 10.452, 12.574], [10.389, 5.257, 6.208], [1.011, 9.233, 11.069], [3.793, 6.082, 8.345], [10.473, 8.007, 11.098], [9.644, 3.718, 9.875], [6.936, 0.85, 11.645], [3.939, 5.173, 5.232], [8.042, 10.459, 7.723], [7.034, 8.044, 7.6], [0.086, 0.824, 7.659], [4.993, 6.322, 7.302], [9.786, 8.22, 6.094], [7.77, 4.099, 6.716], [8.262, 8.751, 9.878], [9.235, 4.966, 8.935], [5.131, 0.361, 9.514], [6.305, 4.276, 6.057], [5.329, 0.082, 6.338], [8.488, 3.026, 12.498], [7.97, 1.132, 6.611], [10.423, 5.112, 7.843], [3.588, 5.751, 12.304], [4.482, 4.652, 19.584], [9.909, 4.79, 19.595], [5.856, 8.18, 23.174], [10.194, 9.294, 17.213], [6.602, 1.496, 18.003], [4.275, 5.53, 15.104], [1.909, 7.093, 16.93], [4.665, 1.18, 19.64], [8.618, 2.929, 21.412], [1.898, 9.926, 22.801], [4.485, 1.177, 21.701], [9.509, 3.13, 17.678], [9.732, 4.679, 21.701], [5.761, 6.205, 19.184], [5.897, 6.424, 21.218], [5.129, 8.979, 13.813], [10.234, 1.705, 15.332], [7.486, 6.704, 18.39], [8.298, 8.175, 23.227], [3.046, 1.177, 23.225], [3.369, 6.427, 21.413], [4.615, 3.034, 17.17], [0.605, 8.179, 23.173], [2.081, 9.865, 17.271], [5.856, 4.676, 23.176], [0.648, 9.925, 21.216], [3.046, 4.676, 23.228], [1.898, 6.426, 22.8], [8.297, 1.176, 23.225], [7.15, 9.926, 22.802], [9.925, 8.179, 19.517], [1.898, 2.925, 22.801], [1.743, 4.784, 18.564], [0.646, 6.427, 21.214], [-0.076, 1.105, 19.486], [0.66, 9.735, 18.995], [4.969, 8.203, 19.522], [3.369, 2.928, 21.412], [8.62, 9.926, 21.412], [8.618, 6.428, 21.411], [8.514, 8.175, 17.459], [1.785, 2.308, 17.576], [8.338, 2.276, 13.901], [9.194, 9.438, 14.622], [8.297, 4.678, 23.228], [5.896, 2.919, 21.219], [0.81, 6.524, 18.905], [0.646, 2.918, 21.217], [1.703, 1.762, 15.712], [7.68, 9.536, 18.562], [7.149, 2.925, 22.803], [5.944, 10.101, 19.114], [5.139, 1.09, 16.444], [8.577, 4.917, 17.999], [0.542, 3.024, 18.964], [9.849, 0.506, 13.623], [4.483, 4.678, 21.705], [5.518, 2.939, 19.02], [3.046, 8.176, 23.226], [5.897, 9.925, 21.218], [1.278, 10.471, 14.636], [9.735, 1.178, 21.699], [7.149, 6.427, 22.803], [3.369, 9.927, 21.411], [0.606, 4.679, 23.17], [4.484, 8.179, 21.702], [5.856, 1.178, 23.174], [0.605, 1.177, 23.173], [6.722, 0.684, 15.404], [1.178, 8.809, 15.852], [2.002, 8.165, 19.328], [9.735, 8.178, 21.699], [7.254, 7.853, 15.935], [3.596, 1.029, 15.219], [8.242, 2.267, 16.064], [2.685, 3.981, 13.016], [2.462, 8.518, 11.42], [4.714, 6.408, 17.482], [6.952, 4.378, 19.073], [3.135, 4.737, 16.793], [3.525, 8.244, 17.839], [4.883, 9.843, 17.398], [7.568, 4.418, 16.276], [2.613, 8.272, 14.459], [6.456, 6.296, 13.711], [4.234, 7.105, 13.748], [2.152, 3.589, 14.981], [7.133, 9.342, 14.281], [3.298, 10.118, 13.604], [4.408, 3.408, 12.078], [9.828, 6.455, 17.434], [6.241, 5.963, 15.761]]}, "notes_on_the_results": {"known_limit": "Where our DFT code holds a lanthanide's 4f shell in the core, it uses pslibrary's PAW files with an added f projector. That projector was set by agreement with VASP, so a repeat in VASP isn't wholly independent. "}, "run_times": ["melt and quench of 2 cells with the learned potential PET-MAD, 64 runs (164 atoms): 1,989 to 6,169 s each on 4 vCPUs (AMD EPYC, Intel Xeon).", "r²SCAN relaxation in our DFT code, 128 runs (164 atoms): 141 to 1,187 s each on 16 vCPUs (AMD EPYC, Intel Xeon).", "HSE06 single point in our DFT code, 4 runs (164 atoms): 423 to 1,317 s each on 16 vCPUs (AMD EPYC, Intel Xeon)."]}